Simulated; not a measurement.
{"step": "Rh(acac)(cod)* + O* → Rh(cyclo[CH2CH2CHCHCH2CHCHCH])(acac)* + OH*", "covered_by": "O*, 14 in the cell, or 7.9 a nm²", "abbreviations": {"acac": "acetylacetonate, C5H7O2", "cod": "1,5-cyclooctadiene, C8H12"}, "face": "Rh(211)", "about": "Part of a network of reactions for the thermal atomic layer deposition of Rh on itself. The slab was cut from the crystal at rev-vdW-DF2's lattice (a = 3.811 Å), and is 8.4 Å thick, with its lowest 50% of atoms held. It has (111) terraces three atoms wide, between (100) steps. In rev-vdW-DF2's tests of this slab with Cl, CO and an adatom, a finer k-mesh than the energies' moved an energy of adsorption by up to 0.02 eV (1.3%), a wider cell (where the site was the same) by 0.006 eV (0.4%), and more held layers by 0.03 eV (1.7%), where the percentages are of those energies' mean size. The clean slab has no moment in rev-vdW-DF2, but r²SCAN+rVV10 has a magnetic state that is 2 meV an atom lower, which isn't used.", "method": "Plane-wave PAW DFT in our DFT code. rev-vdW-DF2 made the structures and vibrations, from starts that learned potentials proposed, and r²SCAN+rVV10, optB88-vdW and RPBE are single points on those structures. optB88-vdW is close kin to rev-vdW-DF2, so their agreement shows little. RPBE has no dispersion, so it binds large fragments too weakly, to the slab and to each other. A star marks what is adsorbed. Energies are electronic, with no zero-point energy unless they say so. PET-MAD ran with D3 dispersion. The slab is Rh120, with its lowest 60 atoms held, in a cell of 1.78 nm² by 30 Å, with a dipole correction. Its k-mesh is 2×2 shifted for structures and 2×2 shifted for energies, which are extrapolated from a Gaussian smearing of 0.2 eV. Each energy had a search for lower electronic states. rev-vdW-DF2's also tested for a magnet, and the other methods have spin only where it found one. In a bond or a structure the slab's atoms are marked (s) and the layer's (l), and z is from the slab's highest atom under the layer alone. Atoms count as bonded within 1.22 times the sum of their covalent radii plus 0.1 Å, and hollows of different stacking aren't told apart. Wavenumbers are with the slab held still, so by the reduced mass the stretch of a bond to one of its atoms is too low, by up to about half where that atom is much the lighter. The layer is held still too, so the stretch of a heavy atom's bond to one of its light atoms can be several times too low. The layer's copies are spectators, and whatever the equation names is added to them. Every structure has that same count, which stay whole on the slab but are arranged anew, and its energy is taken against the layer alone, as its own search arranged it, which needn't be the lowest way. What is added can squeeze the spectators into the rest of a small cell, which can cost more than on a wide face at this coverage. Only a metal atom that is added, bare or in a complex, may bond to spectators, and not if one of its ligands is their like. Any other bond to one counts as another species, and so as another step. Whether such a layer would form, or last at a process's temperature, isn't tested here. Each reactant and product is at its lowest found, in a cell of its own with the whole layer. But Rh(acac)(cod)* was sought by landing the free molecule, so a lower form may lie behind a barrier. A path may pass through such a form, and the values still count from the given one.", "the_layer_alone_in_rev-vdW-DF2": {"copies_by_their_bonds": {"O to 3 Rh": 13, "O to 2 Rh": 1}}, "search": "The learned potential PET-MAD began 18 scans and 40 guesses with the bonds half made, tried tops in 112 further arrangements of the spectators, and refined the lowest. A further search put DFT's top on the clean face among the spectators. DFT tried only the lowest few paths, and a lower one may exist. Moves between sites, of the spectators too, are taken to be faster than the step.", "known_errors": ["Against 15 barriers of small molecules on Ru, Rh, Ir and NiAl, derived from measurements (three are those of functionals that match molecular beams, one of them RPBE), the mean absolute error was 0.41 eV (46% of the mean size) in rev-vdW-DF2, 0.50 (55%) in r²SCAN+rVV10, 0.35 (39%) in optB88-vdW and 0.16 (18%) in RPBE. On average rev-vdW-DF2 put the 7 from the gas 0.56 eV (77%) too low, the 5 splittings on the surface 0.29 eV (31%) too low and the 3 recombinations 0.28 eV (22%) too high. In rev-vdW-DF2, 29 differences between them of over 0.2 eV (0.87 on average) were 58% off, and 86% had the right sign. So rev-vdW-DF2 missed our pass mark (0.2 eV and 25%, with differences under 50% off and 85% right in sign). RPBE met it. Trends between faces are barely tested. No measured case had a halogen, a precursor or a large ligand, or was on Mo or a silicide.", "In all 26 whole reactions that were checked against tabulated enthalpies (of metal halides, carbonyls and RuO₄), all four methods put the way from the gaseous precursor to the film too far uphill, by a mean 1.6 to 1.9 eV a molecule (47% to 57% of the mean size). Their spread doesn't show this error, and how it's shared among the steps is unknown.", "That check is of clean faces. Among spectators only two values were checked, water's binding among O on Ru and CO's barrier to burning among O on Rh (with 0.44 of a layer, against the measured 0.5), and the mean absolute error was 0.18 eV (20% of the mean size) in rev-vdW-DF2, 0.33 (37%) in r²SCAN+rVV10, 0.18 (21%) in optB88-vdW and 0.27 (30%) in RPBE. These are too few for a pass.", "A lower arrangement may exist. A fragment that is no step's reactant has seldom had such a start.", "Of 161 random states and tops on covered faces, a search twice as long from another seed found one lower by over 0.1 eV for 29 (18%), by 1.12 eV at most, and only a higher one for 25. It found one for 1 of the 2 that had none.", "In 14 random cases with no spin in the narrower cells, VASP's r²SCAN+rVV10 gave the saddles' heights over their two ends within 0.008 eV of this program's on average (1.0% of their mean size), and 0.04 eV at worst."], "outcome": "The top is a saddle that was converged on DFT's forces, with a negative curvature along its mode. DFT relaxations from its two sides gave the structures before and after it. Those could stop at 0.05 eV/Å, so either may be a shelf and no true minimum.", "top_above_the_reactants_eV": {"covered": {"rev-vdW-DF2": 1.78, "r²SCAN+rVV10": 1.97, "optB88-vdW": 1.92, "RPBE": 1.88, "range": "0.19 eV, 10% of their mean size (0.19 eV without RPBE)"}, "clean": {"rev-vdW-DF2": 1.58, "r²SCAN+rVV10": 1.67, "optB88-vdW": 1.53, "RPBE": 1.79}}, "rise_of_the_top_from_the_clean_face_eV": {"rev-vdW-DF2": 2.94, "r²SCAN+rVV10": 3.3, "optB88-vdW": 2.68, "RPBE": 1.73, "range": "1.57 eV, 59% of their mean size (0.62 eV without RPBE)", "signs": "agree"}, "rates": {"about": "By transition-state theory, at kT/h over the highest in free energy of the top and the two sides, with no tunnelling, diffusion or count of equivalent paths. Where two fragments meet, a constant is per site, and is to be multiplied by both coverages. The adsorbate's atoms vibrate harmonically on a rigid slab, with imaginary modes and those under 50 cm⁻¹ raised to that, which understates the entropy of what is loosely bound. They leave out the layer's own vibrations and the entropy of its arrangements. The products apart have no energy here, so no rise to them is counted.", "°C": [200, 300, 400], "forward": {"rev-vdW-DF2_zero_point_change_to_the_top_eV": -0.16, "rev-vdW-DF2_prefactor_over_the_top_at_300_°C_per_s": "1.1e+13", "log10_rate_constant_per_s": {"rev-vdW-DF2": [-4.3, -1.2, 1.0], "r²SCAN+rVV10": [-6.3, -2.9, -0.4], "optB88-vdW": [-5.8, -2.5, -0.1], "RPBE": [-5.4, -2.1, 0.2], "range": [2.0, 1.7, 1.4], "range_without_RPBE": [2.0, 1.7, 1.4]}}}, "in_rev-vdW-DF2": {"apart": {"Rh(acac)(cod)*": "C to 1 Rh", "O*": "O to 3 Rh"}, "along_the_path": {"before": {"eV_against_the_top_on_the_structures_mesh": -1.2, "parting_C33–H34_Å": 1.1, "forming_H34–O36_Å": 2.56, "bonded": "Rh to 1 Rh; O to 3 Rh; Rh to a spectator's O"}, "top": {"eV_against_the_top_on_the_structures_mesh": 0.0, "parting_C33–H34_Å": 1.39, "forming_H34–O36_Å": 1.3, "bonded": "O to 3 Rh; Rh to a spectator's O"}, "after": {"eV_against_the_top_on_the_structures_mesh": -1.23, "parting_C33–H34_Å": 3.28, "forming_H34–O36_Å": 0.99, "bonded": "O to 2 Rh; Rh to a spectator's O"}}, "at_the_top": {"bonds_to_the_slab_Å": {"O36–Rh(s)": [2.04, 2.08, 2.09]}, "own_bonds_Å": {"C2–C6": 1.5, "Rh1–O7": 2.05, "C6–O7": 1.28, "C6–C8": 1.41, "C8–C10": 1.4, "C10–C11": 1.5, "Rh1–O15": 2.05, "C10–O15": 1.29, "Rh1–C16": 2.14, "Rh1–C18": 2.21, "C16–C18": 1.4, "C18–C20": 1.52, "C20–C23": 1.53, "Rh1–C26": 2.26, "C23–C26": 1.5, "Rh1–C28": 2.24, "C26–C28": 1.39, "C28–C30": 1.51, "Rh1–C33": 2.44, "C16–C33": 1.46, "C30–C33": 1.53, "C33–H34": 1.39}, "bader_charge_e": 0.32, "bader_charges_e": {"Rh1": 1.03, "C2": 0.01, "C6": 0.74, "O7": -1.07, "C8": -0.02, "C10": 0.71, "C11": 0.02, "O15": -1.02, "C16": -0.08, "C18": -0.07, "C20": 0.06, "C23": 0.06, "C26": -0.06, "C28": -0.08, "C30": 0.06, "C33": -0.18, "O36": -0.88}, "work_function_eV": {"the_layer_alone": 5.82, "with_it": 4.17}, "wavenumbers_cm-1": "1341i 33 44 51 75 84 96 108 112 127 128 144 183 188 196 209 219 237 244 263 284 293 298 311 325 332 346 397 421 437 469 528 540 551 585 607 647 659 675 690 774 779 785 827 840 857 872 906 924 939 964 968 979 993 997 1008 1013 1016 1019 1057 1082 1128 1154 1179 1185 1200 1227 1241 1249 1252 1274 1297 1332 1342 1342 1347 1370 1386 1394 1404 1413 1420 1423 1434 1436 1469 1493 1503 1520 1530 2912 2921 2936 2944 2967 2974 2975 2996 3003 3003 3017 3036 3044 3055 3059 3061 3067 3111", "to_the_nearest_spectators_Å": ["Rh1–O(l) 2.02", "H17–O(l) 2.15", "H4–O(l) 2.36"], "structure_Å": "Rh1 0.00 0.00 3.06; C2 2.74 3.32 2.75; H3 2.25 3.81 1.90; H4 3.83 3.38 2.63; H5 2.44 3.88 3.65; C6 2.26 1.90 2.88; O7 0.98 1.79 2.90; C8 3.18 0.85 2.98; H9 4.23 1.10 2.81; C10 2.89 -0.49 3.26; C11 3.98 -1.53 3.22; H12 3.91 -2.18 4.10; H13 4.97 -1.07 3.15; H14 3.82 -2.16 2.33; O15 1.73 -0.99 3.55; C16 -1.77 -1.12 2.64; H17 -1.76 -1.49 1.61; C18 -1.07 -1.86 3.59; H19 -0.51 -2.71 3.17; C20 -1.36 -1.94 5.08; H21 -1.24 -2.99 5.40; H22 -2.41 -1.68 5.28; C23 -0.41 -1.06 5.90; H24 -0.77 -0.96 6.94; H25 0.58 -1.54 5.95; C26 -0.23 0.30 5.29; H27 0.70 0.82 5.58; C28 -1.16 1.10 4.64; H29 -0.85 2.13 4.44; C30 -2.57 0.79 4.19; H31 -3.13 1.73 4.12; H32 -3.13 0.13 4.88; C33 -2.42 0.18 2.80; H34 -1.77 1.07 1.95; H35 -3.27 0.32 2.11; O36 -1.51 1.75 0.86; Rh(s) -2.41 1.61 -1.02; Rh(s) -0.59 3.27 -0.14; Rh(s) -0.04 0.74 -0.21; O(l) 0.73 -0.38 1.22; O(l) -2.76 -2.49 -0.01; O(l) 5.20 3.49 0.71"}}, "notes": ["Rh(acac)(cod)* is bound differently on the clean face (Rh to 5 Rh; C to 1 Rh (×4); O to 1 Rh (×2); H to 1 Rh), so the two faces' values are of unlike states.", "Some of the clean face's values are from a cell of another width.", "The two faces' tops are bound in unlike ways, so their difference includes a change of path."], "doubts": ["Some of these results are doubtful; see the notes after them."], "notes_on_the_results": {"doubts": ["Rh(acac)(cod)*, with the layer, moves an atom of the slab by about 0.78 Å, so it doesn't simply lie on the face as that was cut."]}, "run_times": ["a search for a fragment's layers with the learned potential PET-MAD (160 atoms): 5,590 s on 16 vCPUs (Intel Xeon).", "anneals by molecular dynamics, and relaxations with a learned potential, and not DFT (134 atoms): 45 s on one shared H100.", "relaxations with a learned potential, and not DFT (134 atoms): 1 s on one shared H100.", "rev-vdW-DF2 relaxation of a slab in our DFT code, 5 runs (134 atoms): 206 to 1,100 s each on 16 vCPUs (AMD EPYC, Intel Xeon).", "rev-vdW-DF2 single point on a slab in our DFT code, with a search for lower electronic states, 4 runs (134 to 170 atoms): 123 to 1,073 s each on 16 vCPUs (AMD EPYC, Intel Xeon).", "a search for a fragment's poses with the learned potential PET-MAD (155 atoms): 2,779 s on 16 vCPUs (AMD EPYC).", "a search for a step's saddles with the learned potential PET-MAD, 3 runs (156 to 170 atoms): 770 to 4,032 s each on 16 vCPUs (AMD EPYC, Intel Xeon).", "a search for a fragment's poses among spectators with the learned potential PET-MAD (169 atoms): 3,794 s on 16 vCPUs (Intel Xeon).", "rev-vdW-DF2 search for a saddle and its ends in our DFT code, with the learned potential PET-MAD choosing the steps (170 atoms): 6,700 s on 16 vCPUs (AMD EPYC).", "r²SCAN+rVV10 single point on a slab in our DFT code, with a search for lower electronic states, 2 runs (134 to 170 atoms): 679 to 1,657 s each on 16 vCPUs (Intel Xeon).", "optB88-vdW single point on a slab in our DFT code, with a search for lower electronic states, 2 runs (134 to 170 atoms): 192 to 235 s each on 16 vCPUs (AMD EPYC, Intel Xeon).", "RPBE single point on a slab in our DFT code, with a search for lower electronic states, 2 runs (134 to 170 atoms): 86 to 426 s each on 16 vCPUs (AMD EPYC, Intel Xeon).", "rev-vdW-DF2 force constants of an adsorbate by finite differences in our DFT code, 6 runs (170 atoms): 2,111 to 4,332 s each on 16 vCPUs (AMD EPYC, Intel Xeon)."]}